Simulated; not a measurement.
{"formula": "LaPd2InGa2", "space_group": "P-3m1", "property": "optical response and colour of a metal", "method": {"name": "r²SCAN", "program": "dft", "known_error": "In our tests on 21 metals, its reflectance near 633 nm missed the measured one by 4 percentage points in the median, but by 19 to 28 in copper, TiN and AuAl₂, and in an earlier test by 38 in VN."}, "notes": ["The spectrum is that of independent particles, without local fields or spin–orbit coupling. The free electrons' damping isn't calculated, but taken as 0.1 eV. The transitions between bands are smeared by 0.1 eV, and their lifetimes, which would smooth peaks and dips, are left out.", "A reflectance is a flat surface's at normal incidence, and the colour is that of its mirror reflection in daylight. They and ε are means over polarisations. The film is free-standing and has that mean ε, and the sunlight is AM1.5G. The sphere is far smaller than the wavelength, and a value for a range is a mean over photon energy.", "r²SCAN misplaces the f levels of La, so the transitions from or to them are unreliable.", "The lowest plasmon is taken as the first energy at which ε₁ rises through zero with an ε₂ under 2, or under 5 if that zero is sharp. The strongest peak of energy loss can lie far higher. Over 8 eV ε₁ often grazes zero, so the plasmon can be many eV wide, and another zero could have counted. Its energy hasn't been tested against measurement."], "structure": {"cell": {"a": 4.399, "c": 7.244}, "sites": [["La", "1a", 0, 0, 0], ["Pd", "2d", "1/3", "2/3", 0.3413], ["In", "1b", 0, 0, 0.5], ["Ga", "2d", "1/3", "2/3", 0.7302]], "relaxed_in": "r²SCAN", "starting_structure": "a calculated one from the Alexandria database"}, "values": {"unscreened_plasma_energy_of_free_electrons_eV": 5.09, "least_unscreened_plasma_energy_over_polarisations_eV": 3.77, "polarisation_of_plasmon_and_onset": "across c", "lowest_plasmon_eV": 12.66, "interband_onset_eV": null, "reflectance_percent": {"450 nm": 40, "550 nm": 51, "633 nm": 55, "650 nm": 56}, "permittivity_at_633_nm": {"ε1": -2.6, "ε2": 13}, "interband_ε2": {"0.5 eV": 52, "0.75 eV": 40, "1 eV": 23, "1.25 eV": 19, "1.5 eV": 15, "2 eV": 13, "3 eV": 9.5, "5 eV": 7.7}, "plasmonic_quality_−ε1/ε2_at_633_nm": 0.19, "colour_CIELAB": {"L*": 76, "a*": -1, "b*": 10, "C*": 10}, "sunlight_absorbed_by_an_opaque_piece_percent": 40, "daylight_through_a_10_nm_film_percent": 34, "width_of_hyperbolic_range_eV": 0.0, "absorption_of_a_small_sphere_in_water_um2_per_um3": {"400 to 700 nm": 23, "700 to 1350 nm": 5.8}, "mean_interband_ε2_from_800_to_2500_nm": 28}, "ground_state": {"method": "r²SCAN", "program": "dft", "energy_above_hull_meV_per_atom": 71, "magnetic_order": "none"}, "notes_on_the_results": {"notes": ["The free electrons' plasma energy is 5.09 eV (5.6 across c and 3.8 along c). The plasmon is given for light polarised across c, where the crystal conducts best. That polarisation's ε₁ first rises through zero at 2.61 eV, but with an ε₂ of 8.4 that is too damped to count as a plasmon. The lowest zero that is sharp, or has little loss, is the plasmon at 12.66 eV.", "For light polarised across c, the ε₂ of the transitions between bands is already over 1 at 0.3 eV, the lowest energy that is looked at, so no onset is given. A clear window, in which it stays under 1 just above the plasmon, is looked for only where the plasmon lies under 5 eV.", "At 633 nm, by axis, ε is −5.0 + 9.4i across c and 2.1 + 22i along c.", "The absorption of a small sphere of it in water has no strong, clear peak between 0.5 and 5 eV, but rises to 66 μm² per μm³ by 5 eV. The sphere's plasmon needs ε₁ near −3.5 and a small ε₂.", "From 1.07 eV to 2.03 eV, ε₁ is negative for one polarisation and positive for another, and that is the widest of several such stretches. But to count as hyperbolic it has to be larger in size than ε₂ in both, and no such range is 0.05 eV wide. Within that stretch it comes nearest at 1.68 eV, where ε is −11 + 11i across c and 4.9 + 19i along c."]}, "run_times": {"this_property": ["r²SCAN single point with independent-particle optics (6 atoms, 576 k-points, 103 bands, k·p interpolation between the k-points): 40 s on 4 vCPUs (AMD EPYC)."]}}